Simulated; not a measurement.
{"series": "Ions by the loss of H from WCp₃₋ₙHₙ, in the gas", "what_changes": "the number of Cp ligands that H replaces, n", "about": "These values are gathered from the members' own records, and the series may have further members that aren't given here. A pair of members is compared in the methods that have both. The methods disagree on it if two put it in opposite orders, each by more than any stated margin, and it's otherwise too close to tell if one is within that margin. Signs are counted likewise. A percentage is null where the mean size is within the margin. Agreement between methods doesn't show that they're right.", "quantities": [{"quantity": "the threshold at 0 K of dissociative attachment, with the electron on what is lost, in eV", "methods_and_checks": ["A threshold is the least energy that an electron has to bring for the parts at rest, with no barrier or resonance calculated, and a negative one means that the step gives out energy. Single points in PySCF, in a triple-zeta basis with diffuse functions (quadruple zeta for CCSD(T)), on ωB97X-D3(BJ) structures, with a shared spin–orbit shift and, unless the value is vertical, zero-point energy. A member may never have been made. Each ion has the lowest form that any start reached. Other isomers weren't searched for, and may lie lower. Thresholds of attachment aren't checked against measurements."], "members": [{"member": "e⁻ + WCp2H → WCp2 + H⁻", "ωB97M-V": 2.22, "PBE0-D3(BJ)": 2.37, "r²SCAN-D4": 2.35, "B2GP-PLYP-D3(BJ)": 2.54}, {"member": "e⁻ + WCpH2 → WCpH + H⁻", "note": "The methods disagree on the spin of WCpH2: the doublet is lower in B2GP-PLYP-D3(BJ), by up to 0.05 eV. The relaxed WCpH2 is taken as the quartet in every method. ", "ωB97M-V": 2.35, "PBE0-D3(BJ)": 2.35, "r²SCAN-D4": 2.32, "B2GP-PLYP-D3(BJ)": 2.34, "CCSD(T)": 2.24}, {"member": "e⁻ + WH3 → WH2 + H⁻", "ωB97M-V": 2.17, "PBE0-D3(BJ)": 2.21, "r²SCAN-D4": 2.21, "B2GP-PLYP-D3(BJ)": 2.35, "CCSD(T)": 2.15}], "agreement": {"margin": 0.05, "all methods": {"on_each_member's_sign": {"agree": 3, "disagree": 0}, "on_each_pair's_order": {"agree": 0, "disagree": 1, "too_close_to_tell": 2}}, "PBE0-D3(BJ) against ωB97M-V": {"on_each_member's_sign": {"agree": 3, "disagree": 0}, "on_each_pair's_order": {"agree": 1, "disagree": 0, "too_close_to_tell": 2}, "mean_difference": 0.0633, "mean_absolute_difference_as_percent_of_the_mean_size": 2.8, "mean_absolute_difference_in_changes_between_members_as_percent_of_their_mean_size": 83.3}, "r²SCAN-D4 against ωB97M-V": {"on_each_member's_sign": {"agree": 3, "disagree": 0}, "on_each_pair's_order": {"agree": 1, "disagree": 0, "too_close_to_tell": 2}, "mean_difference": 0.0467, "mean_absolute_difference_as_percent_of_the_mean_size": 3.0, "mean_absolute_difference_in_changes_between_members_as_percent_of_their_mean_size": 88.9}, "B2GP-PLYP-D3(BJ) against ωB97M-V": {"on_each_member's_sign": {"agree": 3, "disagree": 0}, "on_each_pair's_order": {"agree": 0, "disagree": 1, "too_close_to_tell": 2}, "mean_difference": 0.163, "mean_absolute_difference_as_percent_of_the_mean_size": 7.6, "mean_absolute_difference_in_changes_between_members_as_percent_of_their_mean_size": 183.3}, "CCSD(T) against ωB97M-V": {"on_each_member's_sign": {"agree": 2, "disagree": 0}, "on_each_pair's_order": {"agree": 1, "disagree": 0}, "mean_difference": -0.065, "mean_absolute_difference_as_percent_of_the_mean_size": 2.9, "mean_absolute_difference_in_changes_between_members_as_percent_of_their_mean_size": 50.0}}}, {"quantity": "the threshold at 0 K of dissociative ionisation, in eV", "methods_and_checks": ["A threshold is the least energy that an electron has to bring for the parts at rest, with no barrier or resonance calculated, and a negative one means that the step gives out energy. Single points in PySCF, in a triple-zeta basis with diffuse functions (quadruple zeta for CCSD(T)), on ωB97X-D3(BJ) structures, with a shared spin–orbit shift and, unless the value is vertical, zero-point energy. A member may never have been made. Each ion has the lowest form that any start reached. Other isomers weren't searched for, and may lie lower. The check that follows covers only the members that are marked as within it. On 16 measured thresholds of dissociative ionisation (of halomethanes, three hydrides and three carbonyls), ωB97M-V is off by a mean of 0.25 eV (2.1%), which passes the limit of 3% that was set beforehand, as do its trends."], "members": [{"member": "e⁻ + WCp2H → WCp2⁺ + H + 2 e⁻", "ωB97M-V": 8.72, "PBE0-D3(BJ)": 8.71, "r²SCAN-D4": 8.84, "B2GP-PLYP-D3(BJ)": 8.91}, {"member": "e⁻ + WCpH2 → WCpH⁺ + H + 2 e⁻", "note": "The methods disagree on the spin of WCpH2: the doublet is lower in B2GP-PLYP-D3(BJ), by up to 0.05 eV. The relaxed WCpH2 is taken as the quartet in every method. ", "ωB97M-V": 9.42, "PBE0-D3(BJ)": 9.2, "r²SCAN-D4": 9.27, "B2GP-PLYP-D3(BJ)": 9.2, "CCSD(T)": 9.32}, {"member": "e⁻ + WH3 → WH2⁺ (rearranged) + H + 2 e⁻", "note": "WH2⁺ has 1 new H–H contact at a bonding distance (0.80 Å). So this value isn't comparable with an intact ion's.", "ωB97M-V": 11.24, "PBE0-D3(BJ)": 11.12, "r²SCAN-D4": 11.31, "B2GP-PLYP-D3(BJ)": 11.12, "CCSD(T)": 11.06}], "agreement": {"margin": 0.05, "all methods": {"on_each_member's_sign": {"agree": 3, "disagree": 0}, "on_each_pair's_order": {"agree": 3, "disagree": 0}}, "PBE0-D3(BJ) against ωB97M-V": {"on_each_member's_sign": {"agree": 3, "disagree": 0}, "on_each_pair's_order": {"agree": 3, "disagree": 0}, "mean_difference": -0.117, "mean_absolute_difference_as_percent_of_the_mean_size": 1.2, "mean_absolute_difference_in_changes_between_members_as_percent_of_their_mean_size": 8.3}, "r²SCAN-D4 against ωB97M-V": {"on_each_member's_sign": {"agree": 3, "disagree": 0}, "on_each_pair's_order": {"agree": 3, "disagree": 0}, "mean_difference": 0.0133, "mean_absolute_difference_as_percent_of_the_mean_size": 1.2, "mean_absolute_difference_in_changes_between_members_as_percent_of_their_mean_size": 10.7}, "B2GP-PLYP-D3(BJ) against ωB97M-V": {"on_each_member's_sign": {"agree": 3, "disagree": 0}, "on_each_pair's_order": {"agree": 3, "disagree": 0}, "mean_difference": -0.05, "mean_absolute_difference_as_percent_of_the_mean_size": 1.8, "mean_absolute_difference_in_changes_between_members_as_percent_of_their_mean_size": 16.3}, "CCSD(T) against ωB97M-V": {"on_each_member's_sign": {"agree": 2, "disagree": 0}, "on_each_pair's_order": {"agree": 1, "disagree": 0}, "mean_difference": -0.14, "mean_absolute_difference_as_percent_of_the_mean_size": 1.4, "mean_absolute_difference_in_changes_between_members_as_percent_of_their_mean_size": 4.4}}}, {"quantity": "the threshold at 0 K of dissociative attachment, with the electron on what remains, in eV", "methods_and_checks": ["A threshold is the least energy that an electron has to bring for the parts at rest, with no barrier or resonance calculated, and a negative one means that the step gives out energy. Single points in PySCF, in a triple-zeta basis with diffuse functions (quadruple zeta for CCSD(T)), on ωB97X-D3(BJ) structures, with a shared spin–orbit shift and, unless the value is vertical, zero-point energy. A member may never have been made. Each ion has the lowest form that any start reached. Other isomers weren't searched for, and may lie lower. Thresholds of attachment aren't checked against measurements."], "members": [{"member": "e⁻ + WCp2H → WCp2⁻ + H", "ωB97M-V": 2.64, "PBE0-D3(BJ)": 2.64, "r²SCAN-D4": 2.68, "B2GP-PLYP-D3(BJ)": 2.49}, {"member": "e⁻ + WCpH2 → WCpH⁻ + H", "note": "The methods disagree on the spin of WCpH2: the doublet is lower in B2GP-PLYP-D3(BJ), by up to 0.05 eV. The relaxed WCpH2 is taken as the quartet in every method. ωB97M-V is 0.35 eV from CCSD(T) for this value, so the main value is unsure. Its own record has more doubts.", "ωB97M-V": 2.34, "PBE0-D3(BJ)": 2.25, "r²SCAN-D4": 2.26, "B2GP-PLYP-D3(BJ)": 1.94, "CCSD(T)": 1.98}, {"member": "e⁻ + WH3 → WH2⁻ + H", "ωB97M-V": 2.19, "PBE0-D3(BJ)": 2.04, "r²SCAN-D4": 2.17, "B2GP-PLYP-D3(BJ)": 2.22, "CCSD(T)": 2.07}], "agreement": {"margin": 0.05, "all methods": {"on_each_member's_sign": {"agree": 3, "disagree": 0}, "on_each_pair's_order": {"agree": 2, "disagree": 1}}, "PBE0-D3(BJ) against ωB97M-V": {"on_each_member's_sign": {"agree": 3, "disagree": 0}, "on_each_pair's_order": {"agree": 3, "disagree": 0}, "mean_difference": -0.08, "mean_absolute_difference_as_percent_of_the_mean_size": 3.3, "mean_absolute_difference_in_changes_between_members_as_percent_of_their_mean_size": 33.3}, "r²SCAN-D4 against ωB97M-V": {"on_each_member's_sign": {"agree": 3, "disagree": 0}, "on_each_pair's_order": {"agree": 3, "disagree": 0}, "mean_difference": -0.02, "mean_absolute_difference_as_percent_of_the_mean_size": 2.0, "mean_absolute_difference_in_changes_between_members_as_percent_of_their_mean_size": 26.7}, "B2GP-PLYP-D3(BJ) against ωB97M-V": {"on_each_member's_sign": {"agree": 3, "disagree": 0}, "on_each_pair's_order": {"agree": 2, "disagree": 1}, "mean_difference": -0.173, "mean_absolute_difference_as_percent_of_the_mean_size": 8.1, "mean_absolute_difference_in_changes_between_members_as_percent_of_their_mean_size": 95.6}, "CCSD(T) against ωB97M-V": {"on_each_member's_sign": {"agree": 2, "disagree": 0}, "on_each_pair's_order": {"agree": 0, "disagree": 1}, "mean_difference": -0.24, "mean_absolute_difference_as_percent_of_the_mean_size": 10.6, "mean_absolute_difference_in_changes_between_members_as_percent_of_their_mean_size": 160.0}}}]}